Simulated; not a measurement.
{"formula": "Sc4TeSe3", "space_group": "Pmmm", "property": "relaxed structure and formation energy", "method": {"name": "r²SCAN", "program": "dft", "known_error": "On compounds other than oxides and halides in our tests, it missed measured formation enthalpies by 0.06 eV per atom and volumes by 1.6% on average. Its competing phases and elements may have used any of our builds. Put on one zero, their energies agreed within 0.13 meV per atom in nine of ten, but about one magnetic run in fifty ended in another state."}, "notes": ["A learned potential took the relaxation's first steps, and DFT finished it. No distortion of lower symmetry was looked for, except any that an order of spins or orbitals brings, so the crystal may be unstable against one.", "The values with spin–orbit coupling rest on a further run, with no atom moved. All the others leave it out.", "The hull is built from a list of measured and predicted phases of these elements, in the same method. Most of those were relaxed by a learned potential and then loosely by DFT, which in a few left the potential's cell as it was.", "In our tests the cohesive energies of 22 transition metals missed by 0.4 eV per atom on average, and a compound carries its elements' errors in proportion.", "The states at the Fermi level are averaged over about 0.1 eV.", "A label such as Sc1 counts that element's sites, in the structure's order.", "Our list of phases has no other structure of this formula, so none was compared."], "values": {"formation_energy_eV_per_atom": -1.641, "energy_above_hull_meV_per_atom": 82, "cohesive_energy_eV_per_atom": 4.89, "band_gap_eV": 0.0, "states_at_fermi_level_per_eV_per_atom": 0.61, "unenhanced_sommerfeld_coefficient_mJ_per_K2_per_mol_of_atoms": 1.45, "density_g_per_cm3": 5.21, "volume_Å3_per_atom": 21.7, "magnetic_order": "none", "formation_energy_with_spin_orbit_eV_per_atom": -1.638, "band_gap_with_spin_orbit_eV": 0.0, "states_at_fermi_level_with_spin_orbit_per_eV_per_atom": 0.61, "dimensions_of_bonding": 3, "is_polar": false, "nearest_neighbours_Å": {"Sc–Se": 2.64, "Sc–Te": 2.8}, "neighbours": {"Sc1": "2 Te at 2.80 Å and 4 Se at 2.80 Å [ScTe₂Se₄ octahedron]", "Sc2": "6 Se (4 at 2.78 and 2 at 2.80 Å) [ScSe₆ octahedron]", "Sc3": "4 Se (2 at 2.64 and 2 at 2.80 Å), 2 Te at 2.94 Å and 1 Sc at 3.52 Å [ScSe₄Te₂ octahedron, angles 84 to 96°]", "Te": "6 Sc (2 at 2.80 and 4 at 2.94 Å)", "Se1": "6 Sc (4 at 2.64 and 2 at 2.80 Å)", "Se2": "6 Sc (2 at 2.78 and 4 at 2.80 Å)"}, "lowest_mixture_of_other_formulas": [{"formula": "ScSe", "space_group": "P6_3/mmc", "share_of_atoms": 0.5, "formation_energy_eV_per_atom": -1.836, "structure_is_by_analogy": true}, {"formula": "Sc2TeSe", "space_group": "P6_3/mmc", "share_of_atoms": 0.5, "formation_energy_eV_per_atom": -1.611, "structure_is_by_analogy": true}], "energy_above_that_mixture_meV_per_atom": 82}, "structure": {"cell": {"a": 3.934, "b": 5.59, "c": 7.893}, "sites": [["Sc", "1a", 0, 0, 0], ["Sc", "1c", 0, 0, 0.5], ["Sc", "2t", 0.5, 0.5, 0.277], ["Te", "1e", 0, 0.5, 0], ["Se", "1g", 0, 0.5, 0.5], ["Se", "2s", 0.5, 0, 0.2516]], "relaxed_in": "r²SCAN", "before_relaxation": {"source": "a calculated one from the Alexandria database", "space_group": "Pmmm", "cell": {"a": 3.945, "b": 5.588, "c": 7.933}, "sites": [["Sc", "1a", 0, 0, 0], ["Sc", "1c", 0, 0, 0.5], ["Sc", "2t", 0.5, 0.5, 0.2756], ["Te", "1e", 0, 0.5, 0], ["Se", "1g", 0, 0.5, 0.5], ["Se", "2s", 0.5, 0, 0.2517]]}}, "notes_on_the_results": {"notes": ["Through their 2 Te and 4 Se, Sc1 and Sc3 each share edges with 12 Sc, and corners with 6 Sc (Sc–Se/Te–Sc 172 to 180°). Through its 6 Se, Sc2 shares edges with 12 Sc, and corners with 6 Sc (Sc–Se–Sc 180°).", "The formation energy is relative to hcp Sc (ferromagnetic in r²SCAN, unlike the real metal; the moments lower that metal by about 40 meV per Sc atom), trigonal Te and trigonal Se.", "The ScSe in the mixture lies 33 meV per atom below a measured form, which is in space group Fm-3m (COD 1537916).", "No lower state came from starting with parallel or opposed spins."]}, "run_times": {"relaxation_and_ground_state": ["The learned potential PET-MAD, first guess at the structure, which DFT may not use (8 atoms): 11 s on 4 vCPUs (AMD EPYC).", "r²SCAN single point, 9 runs (8 atoms): from 10 s (240 k-points, light settings) to 20 s (500 k-points) on 4 vCPUs (AMD EPYC), summing to 2.3 min.", "r²SCAN single point, 4 runs (16 atoms, spin-polarised, light settings): from 11 s (120 k-points) to 16 s (112 k-points) on 16 vCPUs (AMD EPYC), summing to 54 s.", "r²SCAN relaxation (8 atoms, 210 k-points, 4 steps): 7 s on 16 vCPUs (AMD EPYC).", "r²SCAN single point with band energies (8 atoms, 240 k-points, bands at 240 k-points): 12 s on 16 vCPUs (AMD EPYC).", "r²SCAN single point with density of states (8 atoms, 108 k-points, 864-point k-mesh for the density of states): 16 s on 4 vCPUs (AMD EPYC).", "r²SCAN+SOC single point with density of states (8 atoms, 108 k-points, 864-point k-mesh for the density of states): 36 s on 16 vCPUs (AMD EPYC).", "Together these used 40 vCPU-minutes."]}}